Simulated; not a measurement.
{"formula": "RbIn3S5", "space_group": "P2/m", "property": "surface energy and band edges", "of": {"face": "(1 0 0)", "termination": "half a plane of S, with S at 0.75 Å and InS at 1.38 Å beneath it as cut"}, "method": {"name": "r²SCAN+rVV10 on a slab, with HSE06 for the band edges that are marked so", "program": "dft", "known_error": "In our tests on ten faces, ionisation energies were on average 0.4 eV off in HSE06 and 0.8 in r²SCAN, and up to 1.1 and 1.7 too low (MgO), and seven faces' affinities 0.3 and 0.4 eV off on average, and up to 0.9 and 1.2; the surface energy is untested."}, "notes": ["The band edges are the crystal's own, and leave out the face's states in the gap.", "The cut leaves half of one plane on each side, and a face that ends in a whole plane can have very different values.", "The cut breaks 8.6 In–S (2.53 to 2.83 Å) and 6.9 Rb–S (3.55 Å) bonds per nm², for the two new faces together.", "The slab is bare and stoichiometric. A learned potential (PET-OMat) chose its cut and starting positions, from which r²SCAN+rVV10 relaxed it, with its middle held. A reconstruction may have been missed.", "The remaining notes are on the crystal's structure and ground state.", "The gap in r²SCAN+rVV10 is typically 20 to 30% too narrow, by our tests."], "caution": "Some of these results are doubtful; see the notes after them.", "values": {"surface_energy_J_per_m2": 0.53, "ionisation_energy_eV": 6.31, "electron_affinity_eV": 4.71, "ionisation_energy_hse06_eV": 6.64, "electron_affinity_hse06_eV": 4.53, "gap_at_face_eV": 1.17, "filled_surface_states_above_valence_top_eV": 0.42, "tensile_surface_stress_averaged_over_directions_N_per_m": 0.5, "outer_atoms_move_out_from_slab_middle_A": {"S": 0.01}}, "structure": {"cell": {"a": 12.337, "b": 3.786, "c": 15.347, "beta": 112.49}, "sites": [["Rb", "1a", 0, 0, 0], ["Rb", "2n", 0.3628, 0.5, 0.5733], ["In", "1f", 0, 0.5, 0.5], ["In", "2m", 0.0202, 0, 0.7145], ["In", "2m", 0.3821, 0, 0.0697], ["In", "2n", 0.2778, 0.5, 0.273], ["In", "2n", 0.3251, 0.5, 0.8337], ["S", "1e", 0.5, 0.5, 0], ["S", "2m", 0.1188, 0, 0.4578], ["S", "2m", 0.2289, 0, 0.897], ["S", "2m", 0.3767, 0, 0.3735], ["S", "2m", 0.434, 0, 0.7812], ["S", "2n", 0.0586, 0.5, 0.2107], ["S", "2n", 0.1439, 0.5, 0.6782], ["S", "2n", 0.2667, 0.5, 0.1069]], "relaxed_in": "r²SCAN+rVV10", "starting_structure": "a calculated one from the Materials Project", "slab": {"atoms": 108, "thickness_A": 22.8, "surface_cell": {"a": 7.57, "b": 15.35, "gamma": 90.0}}}, "ground_state": {"method": "r²SCAN+rVV10", "program": "dft", "energy_above_hull_meV_per_atom": 0, "magnetic_order": "none"}, "notes_on_the_results": {"notes": ["Relaxing moves S atoms by up to 1.3 Å, so the values are of a face that has rearranged, and may no longer end as it was cut."]}, "run_times": {"this_property": ["The learned potential PET-OMat, first guess at the structure, which DFT may not use (27 atoms): 22 s on 4 vCPUs (AMD EPYC).", "The learned potential PET-OMat, screening and relaxations of candidate slabs, 4 runs: from 2.2 min (at most 128 atoms, 1 face) to 8.1 min (at most 128 atoms, 14 faces) on 16 vCPUs, summing to 19 min.", "r²SCAN+rVV10 relaxation in a fixed cell, 7 runs (cell with vacuum): from 46 s (54 atoms, 6 k-points, 6 steps) to 3.1 min (108 atoms, 6 k-points, 6 steps) on 16 vCPUs (Intel Xeon), summing to 14 min.", "r²SCAN+rVV10 single point, 18 runs: from 13 s (54 atoms, 12 k-points) to 3.3 min (54 atoms, 75 k-points, cell with vacuum) on 16 vCPUs (Intel Xeon), summing to 18 min.", "r²SCAN+rVV10 single point with band energies, 4 runs: from 13 s (27 atoms, 18 k-points, bands at 1 k-point) to 5.7 min (108 atoms, 6 k-points, bands at 14 k-points, cell with vacuum) on 16 vCPUs (Intel Xeon), summing to 14 min.", "HSE06 single point with band energies (27 atoms, 18 k-points, bands at 2 k-points): 42 s on 32 vCPUs (Intel Xeon).", "HSE06 single point, 3 runs (2 k-points, cell with vacuum): from 92 s (54 atoms) to 7.4 min (108 atoms) on 16 vCPUs (Intel Xeon), summing to 12 min.", "Together these used 21 vCPU-hours.", "These runs were for 5 cuts of its faces together."]}}